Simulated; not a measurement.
{"formula": "YScMgAg", "space_group": "P4mm", "property": "Bader charges", "method": {"name": "r²SCAN, with Bader's analysis of the density", "program": "our DFT code", "known_error": "In our tests on over 100 crystals, our DFT code's and VASP's mean charges of an element differed by 0.01 e in the median, and by about 0.3 e at most, in perchlorates, where our DFT code's match a calculation with all the electrons."}, "notes": ["A Bader charge is not an oxidation state: in a salt it's usually smaller, and in an alloy it also counts how the atoms share the space.", "Our own script averages the atoms' charges, and gives any maximum of the density on a bond between two like atoms of a non-metal or metalloid to those atoms.", "Electrons between the atoms, as in an electride, count as an atom's unless the density has a maximum there."], "structure": {"cell": {"a": 3.607, "c": 7.242}, "sites": [["Y", "1a", 0, 0, 0], ["Sc", "1a", 0, 0, 0.4673], ["Mg", "1b", 0.5, 0.5, 0.7116], ["Ag", "1b", 0.5, 0.5, 0.2601]], "relaxed_in": "r²SCAN", "starting_structure": "a calculated one from the Alexandria database"}, "values": {"mean_charges_e": {"Y": 1.32, "Sc": 1.26, "Mg": -0.51, "Ag": -2.07}, "mean_basin_volumes_Å3": {"Y": 20.0, "Sc": 15.1, "Mg": 25.2, "Ag": 33.8}}, "ground_state": {"method": "r²SCAN", "program": "our DFT code", "energy_above_hull_meV_per_atom": 45, "magnetic_order": "none"}, "run_times": {"this_property": ["Our DFT code, r²SCAN single point with Bader charges (4 atoms, 2,250 k-points): 28 s on 4 vCPUs (AMD EPYC)."]}}